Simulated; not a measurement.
{"conductor": "Rh (fcc)", "boundary": "Σ11 (113)[1-10] symmetric tilt boundary", "disorientation_deg": 50.5, "guest": "Ag", "series": ["The resistance that guests add to the Σ11 (113)[1-10] symmetric tilt boundary of Rh (fcc)", "The resistance that Ag adds to conductors' grain boundaries"], "method": "Landauer transmission at zero bias between two semi-infinite perfect crystals, from plane-wave PAW DFT in our DFT code, in r²SCAN, PBEsol and LAK (the meta-GGA of Lebeda, Aschebrock and Kümmel), all on one structure. The junction's potential comes from a slab of 45 atoms, with about 15 Å or more of each crystal, k-points that span 38 Å or more, a Gaussian smearing of 0.1 eV and no search for lower electronic states. Each crystal's potential comes from a bulk run of its own. The plane waves fade out smoothly around 450 eV in r²SCAN, 360 eV in PBEsol and 570 eV in LAK. The conductance per area, G, is averaged over the electrons' energies at 300 K, with the atoms at rest, and is summed over 1,399 inequivalent k-points in r²SCAN, which the program refined. With G₁ and G₂ the perfect crystals' ballistic conductances, the specific resistance is 1/G − (1/G₁ + 1/G₂)/2, a formula that takes the arriving electrons' directions to be randomised. 1 fΩ m² is 10⁻¹⁵ Ω m². Those sizes and methods are of the cell with 8.35 guests per nm². The clean boundary has the same cutoffs, in its own repeat.", "structure_found_by": "The clean boundary is flat, ordered and at 0 K. 3,020 trials on interatomic potentials, ranked by the learned potential PET-MAD, proposed its forms. r²SCAN relaxed the best in a periodic bicrystal, whose boundaries are about 14 Å apart, and this is the lowest that ended soundly, or the simplest that ties with it. It was then set between two perfect crystals at r²SCAN's lattice, which were held at the offset of that bicrystal's grains, and r²SCAN relaxed the 22 Å between them again, in a slab with about 7 Å or more of each. At 1.19 guests per nm², a learned potential proposed the guest's sites, r²SCAN relaxed 4 of them, and the lowest sound one was taken. Each denser cell starts from that site in a smaller repeat, with no new search, so it needn't be the lowest form at its coverage, and whether it would form wasn't calculated. Every cell was relaxed as a bicrystal with guests at one of its two boundaries, whose grains could part and slide, and then between perfect crystals as the clean one was. The guests are an ordered array, and not a random one. The dilute guest had no moment over 0.1 μB, so no cell has spin.", "tests": "On 15 ordered grain boundaries in 11 conductors, 25 Å of each crystal in the slab changed the resistance by at most 0.5%. Relaxing a region about 10 Å thicker around each of those boundaries changed its resistance by at most 2%. As a second code, SIESTA with TBtrans repeated 200 of our smaller ordered boundaries in PBEsol, on the same structures and by the same formula. Of those, 95 had a guest, and 183 were drawn at random. It gave no result on 2 more. Our DFT code's whole resistance differed from SIESTA's by a median 1.3%, and by at most 20%. In seven null tests, in which the guest was the host's own atom in a shaken supercell, the resistance came within 1.5% of the clean boundary's, and our margin for a real change is twice that. Without the refined run, what the guests add in the main method moved by a median 0.2% of the clean boundary's resistance, and by at most 3%, in 51 cells of 19 cases. A null test at copper's coherent twin was then 3.6% off, so without that run the margin is 7% at a boundary that reflects under a tenth.", "lab_check": "We found no usable measurement of what a known amount of an impurity adds to a boundary's resistance. On elemental metals' clean boundaries this method missed its lab check, as in earlier studies, since real polycrystals resisted up to several times as much.", "the_dilute_site": {"about": "In r²SCAN, PBEsol and RPBE, on r²SCAN's structures, scaled to each method's lattice, at a fixed length and at 0 K. A negative energy favours the boundary over the guest's lowest site in the bulk. In 20 tests, twice the area moved such an energy by about 0.04 eV on average (3 to 6% of the mean size), and by 0.2 eV at most. The lab check above isn't of these energies.", "sort": "in place of Rh", "distance_from_the_boundary's_plane_A": 0.0, "segregation_energy_eV": {"r²SCAN": -0.37, "PBEsol": -0.35, "RPBE": -0.34}}, "by_coverage": [{"guests_per_nm2": 1.19, "guests'_spacing_along_their_rows_and_between_those_A": [8.9, 9.4], "doubts": ["Some of these results are doubtful; see the notes after them."], "results": {"r²SCAN": {"specific_resistance_fOhm_m2": 0.242, "conductance_per_fOhm_m2": 1.504, "perfect_crystal's_ballistic_conductance_per_fOhm_m2": 2.36, "percent_of_channels_reflected": 36.3, "program's_estimate_of_the_k_sum's_error_in_the_conductance_percent": 0.9}, "PBEsol": {"specific_resistance_fOhm_m2": 0.247, "conductance_per_fOhm_m2": 1.486, "perfect_crystal's_ballistic_conductance_per_fOhm_m2": 2.35, "percent_of_channels_reflected": 36.7, "program's_estimate_of_the_k_sum's_error_in_the_conductance_percent": 0.9}, "LAK": {"specific_resistance_fOhm_m2": 0.235, "conductance_per_fOhm_m2": 1.526, "perfect_crystal's_ballistic_conductance_per_fOhm_m2": 2.38, "percent_of_channels_reflected": 35.9, "program's_estimate_of_the_k_sum's_error_in_the_conductance_percent": 0.8}}, "clean_boundary's_specific_resistance_fOhm_m2": {"r²SCAN": 0.194, "PBEsol": 0.201, "LAK": 0.186}, "added_resistance_fOhm_m2": {"r²SCAN": 0.047, "PBEsol": 0.046, "LAK": 0.049}, "added_as_percent_of_the_clean": {"r²SCAN": 24, "PBEsol": 23, "LAK": 26}, "agreement": "All 3 methods with a value have it raise the resistance, by 23% to 26%.", "in_r²SCAN": {"guest's_neighbours_within_1.25_times_its_shortest_bonds_A": {"Rh": [2.75, 2.75, 2.75, 2.75, 2.76, 2.76, 2.76, 2.76, 2.8, 2.8, 2.8, 2.8]}, "widening_over_the_clean_boundary_A": 0.02, "grains'_slide_from_the_start_A": 0.0, "largest_change_in_a_distance_under_3.5_A_from_the_start_A": 0.01, "guest's_Bader_charge_e": 0.06}, "notes_on_the_results": {"doubts": ["In r²SCAN and PBEsol and LAK this cell or the clean one lacks the second, refined self-consistent run, so their difference is less sure."]}}, {"guests_per_nm2": 2.78, "guests'_spacing_along_their_rows_and_between_those_A": [6.0, 6.0], "doubts": ["Some of these results are doubtful; see the notes after them."], "results": {"r²SCAN": {"specific_resistance_fOhm_m2": 0.32, "conductance_per_fOhm_m2": 1.346, "perfect_crystal's_ballistic_conductance_per_fOhm_m2": 2.36, "percent_of_channels_reflected": 43.1, "program's_estimate_of_the_k_sum's_error_in_the_conductance_percent": 0.8}, "PBEsol": {"specific_resistance_fOhm_m2": 0.325, "conductance_per_fOhm_m2": 1.331, "perfect_crystal's_ballistic_conductance_per_fOhm_m2": 2.34, "percent_of_channels_reflected": 43.2, "program's_estimate_of_the_k_sum's_error_in_the_conductance_percent": 0.7}, "LAK": {"specific_resistance_fOhm_m2": 0.312, "conductance_per_fOhm_m2": 1.367, "perfect_crystal's_ballistic_conductance_per_fOhm_m2": 2.38, "percent_of_channels_reflected": 42.6, "program's_estimate_of_the_k_sum's_error_in_the_conductance_percent": 0.8}}, "clean_boundary's_specific_resistance_fOhm_m2": {"r²SCAN": 0.194, "PBEsol": 0.201, "LAK": 0.186}, "added_resistance_fOhm_m2": {"r²SCAN": 0.126, "PBEsol": 0.124, "LAK": 0.126}, "added_as_percent_of_the_clean": {"r²SCAN": 65, "PBEsol": 61, "LAK": 68}, "agreement": "All 3 methods with a value have it raise the resistance, by 61% to 68%.", "in_r²SCAN": {"guest's_neighbours_within_1.25_times_its_shortest_bonds_A": {"Rh": [2.73, 2.73, 2.75, 2.75, 2.77, 2.77, 2.77, 2.77, 2.81, 2.81, 2.81, 2.81]}, "widening_over_the_clean_boundary_A": 0.06, "grains'_slide_from_the_start_A": 0.0, "largest_change_in_a_distance_under_3.5_A_from_the_start_A": 0.1, "guest's_Bader_charge_e": 0.06}, "notes_on_the_results": {"doubts": ["In r²SCAN and PBEsol and LAK this cell or the clean one lacks the second, refined self-consistent run, so their difference is less sure."]}}, {"guests_per_nm2": 8.35, "guests'_spacing_along_their_rows_and_between_those_A": [2.7, 4.5], "doubts": ["Some of these results are doubtful; see the notes after them."], "results": {"r²SCAN": {"specific_resistance_fOhm_m2": 0.548, "conductance_per_fOhm_m2": 1.029, "perfect_crystal's_ballistic_conductance_per_fOhm_m2": 2.36, "percent_of_channels_reflected": 56.4, "program's_estimate_of_the_k_sum's_error_in_the_conductance_percent": 0.7}, "PBEsol": {"specific_resistance_fOhm_m2": 0.554, "conductance_per_fOhm_m2": 1.021, "perfect_crystal's_ballistic_conductance_per_fOhm_m2": 2.35, "percent_of_channels_reflected": 56.5, "program's_estimate_of_the_k_sum's_error_in_the_conductance_percent": 0.7}, "LAK": {"specific_resistance_fOhm_m2": 0.532, "conductance_per_fOhm_m2": 1.051, "perfect_crystal's_ballistic_conductance_per_fOhm_m2": 2.38, "percent_of_channels_reflected": 55.9, "program's_estimate_of_the_k_sum's_error_in_the_conductance_percent": 0.7}}, "clean_boundary's_specific_resistance_fOhm_m2": {"r²SCAN": 0.194, "PBEsol": 0.201, "LAK": 0.186}, "added_resistance_fOhm_m2": {"r²SCAN": 0.354, "PBEsol": 0.352, "LAK": 0.346}, "added_as_percent_of_the_clean": {"r²SCAN": 182, "PBEsol": 175, "LAK": 186}, "agreement": "All 3 methods with a value have it raise the resistance, by 175% to 186%.", "in_r²SCAN": {"guest's_neighbours_within_1.25_times_its_shortest_bonds_A": {"Ag": [2.69, 2.69], "Rh": [2.72, 2.72, 2.79, 2.79, 2.79, 2.79, 2.84, 2.84, 2.84, 2.84]}, "widening_over_the_clean_boundary_A": 0.16, "grains'_slide_from_the_start_A": 0.0, "largest_change_in_a_distance_under_3.5_A_from_the_start_A": 0.07, "guest's_Bader_charge_e": 0.07}, "notes_on_the_results": {"doubts": ["In r²SCAN and PBEsol and LAK this cell or the clean one lacks the second, refined self-consistent run, so their difference is less sure."]}}], "the_boundary": {"about": "In r²SCAN, for the clean boundary in the periodic bicrystal. A bond joins atoms within 3.24 Å. An atom is disturbed if its neighbours lie, as a root mean square, over a tenth of the shortest bond from their places in either grain.", "lattice_constants_A": [3.801, 3.801, 3.801], "energy_J_m2": 0.515, "excess_volume_A3_per_A2": 0.12, "repeat's_area_A2": 12.0, "the_boundary's_plane_is": "a mirror", "disturbed_atoms_per_nm2": 25.0, "net_bonds_missing_per_nm2": 8.3, "shortest_distances_A": {"bicrystal": {"Rh–Rh": 2.53}, "bulk": {"Rh–Rh": 2.69}}}, "structure_at_8.35_guests_per_nm2": {"guest's_place_among_the_atoms_between_counted_from_0": 9, "repeat_in_the_plane_A": [[2.6874, 0.0, 0.0], [1.3437, 4.4566, 0.0]], "lower_crystal": {"fills_the_heights_below_A": 2.927, "vectors_A": [[-2.6874, 0.0, 0.0], [1.3437, -4.4566, 0.0], [1.3437, -2.0257, 1.1459]], "atoms_A": [["Rh", 1.342, 0.004, 6.938]]}, "atoms_between_A": [["Rh", 1.342, 1.625, 3.51], ["Rh", 1.342, 4.058, 4.646], ["Rh", 2.685, 2.035, 5.794], ["Rh", 1.342, 0.008, 6.948], ["Rh", 1.342, 2.441, 8.084], ["Rh", 2.685, 0.411, 9.215], ["Rh", 2.685, 2.835, 10.403], ["Rh", 1.342, 0.816, 11.487], ["Rh", 1.342, 3.282, 12.642], ["Ag", 2.685, 1.213, 13.953], ["Rh", 1.341, 3.282, 15.265], ["Rh", 1.342, 0.816, 16.419], ["Rh", 2.685, 2.835, 17.503], ["Rh", 2.685, 0.411, 18.691], ["Rh", 1.341, 2.442, 19.822], ["Rh", 1.342, 0.008, 20.958], ["Rh", 2.685, 2.035, 22.112], ["Rh", 1.342, 4.058, 23.26], ["Rh", 1.342, 1.625, 24.396]], "upper_crystal": {"fills_the_heights_above_A": 24.979, "vectors_A": [[2.6874, 0.0, 0.0], [-1.3437, 4.4566, 0.0], [-1.3437, 2.0257, 1.1459]], "atoms_A": [["Rh", 1.341, 0.004, 20.968]]}}, "run_times": ["r²SCAN relaxation between two leads, in our DFT code, 2 runs (31 atoms): 23 to 37 s each on 16 vCPUs (AMD EPYC).", "r²SCAN relaxation of a bicrystal and its third vector, in our DFT code (168 atoms): 334 s on 32 vCPUs (AMD EPYC).", "r²SCAN relaxation of a bicrystal and its third vector, in our DFT code (168 atoms): 12 s on one H200.", "r²SCAN relaxation between two leads, in our DFT code, 2 runs (93 to 217 atoms): 139 to 611 s each on 32 vCPUs (AMD EPYC).", "r²SCAN transmission in our DFT code, 2 runs (135 to 315 atoms): 1,558 to 7,418 s each on 32 vCPUs (AMD EPYC, Intel Xeon).", "PBEsol transmission in our DFT code, 2 runs (135 to 315 atoms): 1,101 to 6,462 s each on 32 vCPUs (AMD EPYC).", "LAK transmission in our DFT code, 2 runs (135 to 315 atoms): 1,986 to 15,611 s each on 32 vCPUs (AMD EPYC, Intel Xeon).", "r²SCAN transmission in our DFT code, 2 runs (45 atoms): 220 to 3,061 s each on 16 vCPUs (AMD EPYC, Intel Xeon).", "PBEsol transmission in our DFT code, 2 runs (45 atoms): 191 to 2,782 s each on 16 vCPUs (AMD EPYC, Intel Xeon).", "LAK transmission in our DFT code, 2 runs (45 atoms): 471 to 866 s each on 16 vCPUs (AMD EPYC, Intel Xeon).", "r²SCAN relaxation of a bicrystal and its third vector, in our DFT code, 4 runs (24 to 72 atoms): 20 to 263 s each on 16 vCPUs (AMD EPYC, Intel Xeon)."]}